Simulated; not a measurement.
{"formula": "MgHg2Se3", "space_group": "Imm2", "property": "doping limits", "method": {"name": "r²SCAN+rVV10 supercells of the charged native defects, at one k-point, corrected for their size, and set against HSE06's band edges", "program": "VASP 6.6.1, with our DFT code for the band edges and the permittivity, and pydefect 0.10.1 for the correction", "known_error": "Where two crystals' limits differed by 0.75 eV or more, the one with the lower value had reached the higher measured carrier density in 26 of 26 p-type pairs, mostly against three oxides, and 36 of 47 n-type ones, and in wide gaps the limits can be too hopeful by 0.7 eV or more."}, "notes": ["A limit is the Fermi level at which the first of these native defects costs nothing, and says nothing of whether a dopant dissolves or is shallow."], "caution": "The crystal's structure or ground state is in some doubt; see the notes after the results.", "structure": {"cell": {"a": 4.314, "b": 12.865, "c": 6.041}, "sites": [["Mg", "2a", 0, 0, 0], ["Hg", "4d", 0, 0.3343, 0.0058], ["Se", "2b", 0, 0.5, 0.2712], ["Se", "4d", 0, 0.1619, 0.2479]], "relaxed_in": "r²SCAN+rVV10", "starting_structure": "a calculated one from the Alexandria database"}, "values": {"host_band_gap_eV": 0.97, "p_type_limit_above_valence_band_eV": 0.07, "n_type_limit_below_conduction_band_eV": -0.5, "growth_for_these_limits": "the best for each doping"}, "ground_state": {"method": "r²SCAN+rVV10", "program": "our DFT code", "energy_above_hull_meV_per_atom": 36, "magnetic_order": "none"}, "notes_on_the_results": {"notes": ["The limits are from vacancies of Mg, Hg and Se; interstitial Mg, Hg and Se; the antisites Se on Mg, Se on Hg, Mg on Se and Hg on Se. Net charges are in brackets, with any spin. With its electrons paired, each is taken at its usual charges, or, if it has none, at growing charges of both signs, up to one that is too great for it, and beyond 4 only as far as its ions' full charges lead. Unpaired electrons are tried where one of those states has a level for them. A listed state needn't be the defect's stable one anywhere in the gap, and at a high charge may include carriers that the host traps beside it. The supercell has 48 atoms, and its images lie 10.5 Å apart. There, at one mean-value k-point, away from Γ, VASP relaxed 69 defect structures with PBEsol, and then, with r²SCAN+rVV10, each defect's best at each charge that it held. A relaxation stops, often at its first step in the second functional, once it is predicted to gain under 4 meV more in the first or 8 meV in the second, and that gain is counted. One that runs out of steps may have up to 50 meV left. The size correction (after Kumagai and Oba) uses a static permittivity of 14.3 to 16.9 by axis, from our DFT code's perturbation theory with r²SCAN. That functional gives this crystal a direct gap of only 0.53 eV, so the permittivity is a rough one, from a coarse k-mesh that avoids the points of high symmetry.", "Aligned by the mean electrostatic potential, HSE06's valence-band top lies 0.26 eV below r²SCAN+rVV10's, and its conduction-band bottom 0.23 eV above r²SCAN+rVV10's, whose gap is 0.48 eV with the supercell's settings. These values leave out spin–orbit coupling, which narrows the ground state's gap by 0.08 eV. The chemical potentials are bounded by the crystal's competing phases, calculated in our DFT code with r²SCAN+rVV10 at 0 K. Any lower form of its own formula is ignored. These energies put the crystal 36 meV per atom above its competing phases of other formulas, so it is taken as level with them, which narrows the chemical potentials' range or fixes them.", "p-type limit: 0.07 eV, counted from the valence-band top into the gap. With the Fermi level there, interstitial Mg (2+) costs nothing. By HSE06's edges that is too near the edge to tell whether p-type doping is hindered. This is with chemical potentials, counted from the elements at 0 K, of −2.88 eV for Mg, −0.44 eV for Hg and −0.07 eV for Se, in equilibrium with solid HgSe from the Materials Project, solid MgSe from the Materials Project and solid MgSe₂ from the Materials Project.", "In that growth, with the Fermi level at the valence-band top, the formation energies, in the order in which the donors would pin it, are −0.14 eV for interstitial Mg (2+), 0.17 eV for interstitial Hg (2+), 0.45 eV for the Se vacancy (2+), 0.61 eV for Hg on Se (2+), 0.66 eV for Se on Mg (2+), 1.56 eV for Mg on Se (4+), 0.94 eV for Se on Hg (2+), 1.93 eV for Mg on Se (2+), 1.05 eV for Se on Mg (+, spin 1/2), 1.21 eV for Se on Hg (+, spin 1/2), 1.46 eV for interstitial Hg (+, spin 1/2) and 3.06 eV for Mg on Se (+, spin 1/2). Interstitial Mg (2+) has 4 Se at 2.55 to 2.60 Å.", "n-type limit: −0.50 eV, counted from the conduction-band bottom into the gap, and so inside the band. Only with the Fermi level there would the Mg vacancy (2−) cost nothing. This is with chemical potentials, counted from the elements at 0 K, of −2.44 eV for Mg, 0.00 eV for Hg and −0.51 eV for Se, in equilibrium with elemental Hg, solid HgSe from the Materials Project and solid MgSe from the Materials Project.", "In that growth, with the Fermi level at the conduction-band bottom, the formation energies, in the order in which the acceptors would pin it, are 1.00 eV for the Mg vacancy (2−), 1.25 eV for the Hg vacancy (2−), 2.08 eV for the Se vacancy (2−), 5.14 eV for Hg on Se (4−), 4.18 eV for Hg on Se (3−, spin 1/2), 2.81 eV for Hg on Se (2−), 2.86 eV for Se on Mg (2−), 1.91 eV for the Mg vacancy (−, spin 1/2), 3.91 eV for Mg on Se (2−), 1.96 eV for the Se vacancy (−, spin 1/2), 2.48 eV for Hg on Se (−, spin 1/2), 2.50 eV for Se on Mg (−, spin 1/2), 3.51 eV for Mg on Se (−, spin 1/2) and 3.63 eV for interstitial Se (−, spin 1/2). Where a defect costs more at a greater charge, by these energies it never takes that charge with the Fermi level in the gap. For interstitial Se (2−) and Mg on Se (4−) there is only a rough estimate from PBEsol, by which each would pin the Fermi level later. Around the Mg vacancy (2−), its 4 nearest Se (at first 2.56 Å away) move about 0.25 Å inwards.", "Se on Mg (4+), Se on Mg (3+), Se on Hg (4+), Se on Hg (3+), Hg on Se (4+) and Hg on Se (3+) are left out, since each doesn't hold that charge here, and takes electrons from the valence band or from distant atoms. Se on Mg (4−) and Se on Mg (3−) are left out, since each doesn't hold that charge here, and gives electrons to the conduction band or to distant atoms. Whether a defect holds a charge was tested only in PBEsol or r²SCAN, so a state that is left out might be held with the Fermi level between r²SCAN's band edge and HSE06's. Both limits lie beyond r²SCAN's own band edges, so such a state could pin the Fermi level sooner. A hole or an electron in a wide orbital that is made of a band's own states is taken to move with that band's edge from r²SCAN to HSE06. The formation energies above include that change, which is 0.26 eV for the Mg vacancy (−, spin 1/2).", "The remaining notes are on the crystal's structure and ground state.", "In r²SCAN+rVV10, a gap as narrow as this crystal's is often half the real one, or less."]}, "run_times": {"this_property": ["Our DFT code, r²SCAN single point, 2 runs (6 atoms): 7 s (72 k-points) and 12 s (240 k-points) on 4 vCPUs (Intel Xeon 6975P-C).", "Our DFT code, r²SCAN single point with band energies, 2 runs (6 atoms, 135 k-points): 13 s (bands at 4 k-points) and 34 s (bands at 136 k-points) on 4 vCPUs.", "Our DFT code, HSE06 single point (6 atoms, 135 k-points): 59 s on 16 vCPUs (AMD EPYC).", "Our DFT code, r²SCAN single point with band energies (6 atoms, 135 k-points, bands at 4 k-points): 7 s on 4 vCPUs (AMD EPYC).", "Our DFT code, r²SCAN DFPT permittivity and Born charges with their ground state (6 atoms, 48 k-points): 3.3 min on 4 vCPUs (Intel Xeon 6975P-C).", "Our DFT code, r²SCAN DFPT Γ-point phonons with their ground state (6 atoms, 48 k-points): 7.2 min on 4 vCPUs (AMD EPYC).", "pydefect, finite-size charge corrections, 96 runs: 2 to 5 s each on 4 vCPUs, summing to 3.5 min.", "Its runs, timed or not, include those on the perfect crystal, and any on an element, but not those behind its hull of competing phases."]}}